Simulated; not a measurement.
{"formula": "Sr2In5Ga3", "space_group": "P-4m2", "property": "electric field gradients and quadrupole couplings", "method": {"name": "r²SCAN", "program": "dft", "known_error": "In our tests on 74 crystals, 83 quadrupole couplings of various elements lay typically 10% from the measured ones, and within 25% four times in five, though small ones can be far off."}, "notes": ["The gradients are for atoms at rest. Vzz is the tensor's principal value of largest size. A coupling is the size of eQVzz/h, for the isotope's tabulated quadrupole moment Q (Stone, IAEA, INDC(NDS)-0833, 2021). A site's number counts its element's sites in the structure's order.", "Spin–orbit coupling is left out, which can move the gradients at and beside In. In our tests it moved some heavy elements' by next to nothing, and Bi's in Bi₂Se₃ by over half."], "caution": "Some of these results are doubtful; see the notes after them.", "values": {"sites": {"Sr": {"Vzz_1e21_V_per_m2": 1.52, "asymmetry": 0.0, "isotope": "87Sr", "quadrupole_coupling_size_MHz": 11.2, "highest_NQR_line_MHz": 1.87}, "In1": {"Vzz_1e21_V_per_m2": -8.55, "asymmetry": 0.0, "isotope": "115In", "quadrupole_coupling_size_MHz": 160, "highest_NQR_line_MHz": 26.6}, "In2": {"Vzz_1e21_V_per_m2": -8.97, "asymmetry": 0.0, "isotope": "115In", "quadrupole_coupling_size_MHz": 167, "highest_NQR_line_MHz": 27.9}, "In3": {"Vzz_1e21_V_per_m2": -8.18, "asymmetry": 0.0, "isotope": "115In", "quadrupole_coupling_size_MHz": 153, "highest_NQR_line_MHz": 25.5}, "In4": {"Vzz_1e21_V_per_m2": -5.77, "asymmetry": 0.05, "isotope": "115In", "quadrupole_coupling_size_MHz": 108, "highest_NQR_line_MHz": 18.0}, "Ga1": {"Vzz_1e21_V_per_m2": -6.25, "asymmetry": 0.0, "Vzz_axis": "along c", "isotope": "69Ga", "quadrupole_coupling_size_MHz": 25.8, "highest_NQR_line_MHz": 12.9}, "Ga2": {"Vzz_1e21_V_per_m2": 1.86, "asymmetry": 0.19, "Vzz_axis": "at right angles to c", "isotope": "69Ga", "quadrupole_coupling_size_MHz": 7.7, "highest_NQR_line_MHz": 3.87}}}, "structure": {"cell": {"a": 4.75, "c": 11.53}, "sites": [["Sr", "2g", 0, 0.5, 0.2678], ["In", "1a", 0, 0, 0], ["In", "1b", 0.5, 0.5, 0], ["In", "1c", 0.5, 0.5, 0.5], ["In", "2g", 0, 0.5, 0.8489], ["Ga", "1d", 0, 0, 0.5], ["Ga", "2g", 0, 0.5, 0.6197]], "relaxed_in": "r²SCAN", "starting_structure": "a calculated one from the Alexandria database"}, "ground_state": {"method": "r²SCAN", "program": "dft", "energy_above_hull_meV_per_atom": 24, "magnetic_order": "none"}, "notes_on_the_results": {"notes": ["By Löwdin's projections, Ga1's p orbital along the axis of Vzz holds 0.76 electrons, and the two across it 0.58 each on average; Ga2's p orbital along the axis of Vzz holds 0.74 electrons, and the two across it 0.77 each on average. These counts move charge from anions to cations, so they compare only between sites with like neighbours, and to about 0.03 electron. In our tests an imbalance of under 0.2 electron followed the gradient poorly.", "At Sr, In1, In2, In3 and In4, a coarser mesh of k-points may change the gradient by up to a quarter, or by 0.04 × 10²¹ V/m² where it is small."]}, "run_times": {"this_property": ["r²SCAN single point with electric field gradients, 2 runs (10 atoms): 16 s (726 k-points) and 25 s (1,440 k-points) on 16 vCPUs (AMD EPYC).", "r²SCAN single point (10 atoms, 384 k-points): 36 s on 4 vCPUs (AMD EPYC).", "Together these used 13 vCPU-minutes."]}}